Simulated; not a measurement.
{"formula": "Tl3NpTe4", "space_group": "Cmmm", "property": "magnetic ground state among collinear orders", "method": {"name": "r²SCAN+rVV10", "program": "dft", "known_error": "On compounds of Ce, Yb and the actinides in our tests, it told rightly whether a magnet has a net moment or is an antiferromagnet in 29 of 41, and gave moments to 30 of 43 that have no magnetic order."}, "notes": ["The moments are spins alone, and a site's is that within a sphere whose radius is about 0.4 of its atom's shortest bond.", "A label such as Te1 counts that element's sites, in the structure's order.", "The values with spin–orbit coupling rest on a further run, with no atom moved and the spins started along c. All the others leave it out. A small change in an actinide's spin doesn't show that the coupling matters little.", "A partly filled 5f shell has several states in r²SCAN, and a calculation can end in one that is up to 0.1 eV per atom above the lowest, with another gap and another ranking of the magnetic orders. In our tests, r²SCAN's volumes for metals with moments on uranium, plutonium or americium ran from 6% too small to 15% too large.", "The moments on neptunium are the spins alone, without the orbital moment, which opposes the spin and is usually as large or larger. The real moments on neptunium, and their order, may be quite different, and in many such metals they vanish.", "DFT can miss strong correlation in the 5f bands of neptunium, so the real states at the Fermi level may be quite different.", "r²SCAN+rVV10 can give a metal moments that are too large, or that the real one lacks, and can choose the wrong order."], "caution": "Some of these results are doubtful; see the notes after them.", "structure": {"cell": {"a": 9.315, "b": 13.335, "c": 4.423}, "sites": [["Tl", "2a", 0, 0, 0], ["Tl", "4f", 0.25, 0.25, 0.5], ["Np", "2b", 0.5, 0, 0], ["Te", "4h", 0.2692, 0, 0.5], ["Te", "4i", 0, 0.2632, 0]], "relaxed_in": "r²SCAN+rVV10", "starting_structure": "a calculated one from the Alexandria database"}, "values": {"magnetic_order": "antiferromagnetic", "kind_of_order_is_decided_in_this_method": true, "net_moment_μB_per_formula_unit": 0.0, "site_moments_μB": {"Np": [3.64, -3.64], "Te1": [0.08, -0.08], "Te2": [0.08, -0.08]}, "with_spin_orbit": {"sizes_of_spin_moments_μB": {"Np": 3.46}}, "without_it_on_the_same_k_points": {"sizes_of_spin_moments_μB": {"Np": 3.65}}, "list_of_orders_from_another_structure_or_filling": [{"order": "the ground state's order (spins opposed in none of the Np–Np pairs at 4.41 Å and half at 8.14 Å)", "energy_meV_per_magnetic_atom": -158}, {"order": "spins opposed in all of the Np–Np pairs at 4.41 Å and half at 8.14 Å", "energy_meV_per_magnetic_atom": -106}, {"order": "parallel spins", "energy_meV_per_magnetic_atom": 0}, {"order": "spins opposed in none of the Np–Np pairs at 4.41 Å and all at 8.14 Å", "energy_meV_per_magnetic_atom": 2.0}]}, "ground_state": {"method": "r²SCAN+rVV10", "program": "dft", "energy_above_hull_meV_per_atom": 73}, "notes_on_the_results": {"notes": ["By their coarse meshes of k-points, the list's energies can be several meV off.", "Spins are parallel out to 4.42 Å, and opposed in half of the Np–Np pairs at 8.13 Å and in none at 8.85 Å. The spins form alternating (110) layers, 7.6 Å apart.", "This is the lowest state found from six collinear starts. The list's distances and energies, per Np, are from rougher runs with fewer k-points, on the structure to which parallel spins first relaxed. With the two compared states relaxed and with the full k-points, this state lies 11.2 meV per Np below parallel spins. The list leaves out further states, from +4.0 up.", "Parallel spins gain 206 meV per Np by a distortion that changes the crystal's symmetry, to which an opposed order led, and the comparison allows for that. Much of that gain may come from another filling of the f orbitals, and not from the atoms' moves.", "In its magnetic order, a distortion strains the crystal by up to 0.5% and shifts atoms by up to 0.02 Å, which is averaged out in the structure that is given.", "The list is from before parallel spins gained 206 meV per Np, so its differences hold much of that gain, and aren't couplings of the spins."]}}